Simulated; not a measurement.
{"formula": "CaMn3N3", "space_group": "P2_1/m", "property": "electric field gradients and quadrupole couplings", "method": {"name": "r²SCAN", "program": "dft", "known_error": "In our tests on 74 crystals, none a known magnet or with a U, 83 quadrupole couplings lay typically 10% from the measured ones, but small ones can be far off, and in four salts with nearly degenerate d orbitals Fe's Mössbauer splittings were mostly 1.6 to 3 times too large."}, "notes": ["The gradients are for atoms at rest. Vzz is the tensor's principal value of largest size. A coupling is the size of eQVzz/h, for the isotope's tabulated quadrupole moment Q (Stone, IAEA, INDC(NDS)-0833, 2021). A site's number counts its element's sites in the structure's order.", "The gradients are those of the magnetic state, whose order, uneven filling of the orbitals or slight distortion can give a site a gradient or an asymmetry that the structure's symmetry forbids. Where it makes a site's atoms differ, the largest is given. An NQR line leaves out the hyperfine field of that order, which would split it.", "The remaining notes are on the crystal's structure and ground state.", "r²SCAN can give a metal moments that are too large, or that the real one lacks, and can choose the wrong order.", "r²SCAN's large moments on Mn made several metals' volumes over 5% too large in our tests."], "caution": "Some of these results are doubtful; see the notes after them.", "structure": {"cell": {"a": 7.544, "b": 3.078, "c": 7.935, "beta": 118.48}, "sites": [["Ca", "2e", 0.1029, 0.25, 0.3735], ["Mn", "2e", 0.3195, 0.25, 0.8379], ["Mn", "2e", 0.507, 0.25, 0.3501], ["Mn", "2e", 0.8192, 0.25, 0.9341], ["N", "2e", 0.0867, 0.25, 0.8976], ["N", "2e", 0.6507, 0.25, 0.6527], ["N", "2e", 0.7608, 0.25, 0.3403]], "relaxed_in": "r²SCAN", "starting_structure": "a calculated one from the Alexandria database"}, "values": {"sites": {"Ca": {"Vzz_1e21_V_per_m2": -1.22, "asymmetry": 0.57, "isotope": "43Ca", "quadrupole_coupling_size_MHz": 1.2, "highest_NQR_line_MHz": 0.249}, "Mn1": {"Vzz_1e21_V_per_m2": 3.75, "asymmetry": 0.47, "Vzz_axis": "at 56° to its shortest bond (to N)", "isotope": "55Mn", "quadrupole_coupling_size_MHz": 29.9, "highest_NQR_line_MHz": 8.63}, "Mn2": {"Vzz_1e21_V_per_m2": -6.04, "asymmetry": 0.68, "Vzz_axis": "along a (towards a neighbouring N)", "isotope": "55Mn", "quadrupole_coupling_size_MHz": 48.2, "highest_NQR_line_MHz": 13.4}, "Mn3": {"Vzz_1e21_V_per_m2": 5.11, "asymmetry": 0.81, "Vzz_axis": "along a", "isotope": "55Mn", "quadrupole_coupling_size_MHz": 40.7, "highest_NQR_line_MHz": 11.1}, "N1": {"Vzz_1e21_V_per_m2": -1.52, "asymmetry": 0.39, "isotope": "14N", "quadrupole_coupling_size_MHz": 0.753, "highest_NQR_line_MHz": 0.638}, "N2": {"Vzz_1e21_V_per_m2": -1.57, "asymmetry": 0.2, "isotope": "14N", "quadrupole_coupling_size_MHz": 0.778, "highest_NQR_line_MHz": 0.623}, "N3": {"Vzz_1e21_V_per_m2": 1.36, "asymmetry": 0.86, "isotope": "14N", "quadrupole_coupling_size_MHz": 0.671, "highest_NQR_line_MHz": 0.648}}}, "ground_state": {"method": "r²SCAN", "program": "dft", "energy_above_hull_meV_per_atom": 0, "magnetic_order": "antiferromagnetic"}, "notes_on_the_results": {"notes": ["By Löwdin's projections, Mn1's d orbitals hold 5.45 electrons, and dxy + dx²−y² − (dxz + dyz)/2 − dz² is +0.03, with z along the axis of Vzz; Mn2's d orbitals hold 5.47 electrons, and dxy + dx²−y² − (dxz + dyz)/2 − dz² is +0.01, with z along the axis of Vzz; Mn3's d orbitals hold 5.46 electrons, and dxy + dx²−y² − (dxz + dyz)/2 − dz² is −0.07, with z along the axis of Vzz. These counts move charge from anions to cations, so they compare only between sites with like neighbours, and to about 0.03 electron. A positive imbalance makes Vzz more positive, but uneven p orbitals, which aren't counted, often outweigh it.", "At Ca, N1, N2 and N3, a coarser mesh of k-points may change the gradient by up to a quarter, or by 0.04 × 10²¹ V/m² where it is small.", "Where the asymmetry is near 1, Vzz's sign and axis say little.", "The remaining notes are on the crystal's structure and ground state.", "The crystal's relaxation moved far from the starting structure.", "Without a U, r²SCAN may turn an insulating nitride with moments into a metal: in our tests HSE06 opened a gap of over 0.3 eV in 12 of 40 such metals."]}, "run_times": {"this_property": ["r²SCAN single point with electric field gradients, 2 runs (14 atoms, spin-polarised): 75 s (572 k-points) and 2.6 min (1,190 k-points) on 16 vCPUs (AMD EPYC).", "r²SCAN single point (14 atoms, 572 k-points, spin-polarised): 97 s on 16 vCPUs (AMD EPYC).", "Together these used 88 vCPU-minutes."]}}